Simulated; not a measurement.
{"formula": "CsB3O5", "space_group": "P2_12_12_1", "property": "relaxed structure and ground state", "method": {"name": "PBEsol", "program": "dft", "in_general": "The crystal is relaxed with density functional theory in a plane-wave PAW code, using PBEsol, a GGA functional, with spin. DFT starts from a learned potential's guess (PET-MAD or PET-OMat) where that lies near the starting structure, and from the starting structure too where the guess goes far. A few collinear magnetic orders are tried wherever a moment survives, and the relaxation keeps the starting symmetry unless such an order lowers it. All this is at 0 K, for perfectly ordered crystals, without zero-point energy, spin–orbit coupling, a Hubbard U or long-range dispersion forces."}, "values": {"volume_Å3_per_atom": 13.62, "density_g_per_cm3": 3.32, "formation_energy_eV_per_atom": -2.479, "band_gap_eV": 5.49, "least_direct_gap_eV": 5.55, "magnetic_order": "none"}, "structure": {"cell": {"a": 5.826, "b": 8.402, "c": 10.018}, "sites": [["Cs", "4a", -0.0005, 0.2294, 0.1349], ["B", "4a", 0.034, 0.9287, 0.8048], ["B", "4a", 0.0706, 0.1476, 0.6425], ["B", "4a", 0.2336, 0.6238, 0.0351], ["O", "4a", 0.0567, 0.7702, 0.7825], ["O", "4a", 0.0889, 0.5575, 0.9442], ["O", "4a", 0.129, 0.4859, 0.6049], ["O", "4a", 0.1719, 0.0326, 0.7361], ["O", "4a", 0.2583, 0.2182, 0.5644]], "relaxed_in": "PBEsol", "starting_structure": "a measured one from the Crystallography Open Database", "before_relaxation": {"space_group": "P2_12_12_1", "cell": {"a": 6.213, "b": 8.521, "c": 9.17}, "sites": [["Cs", "4a", 0.0196, 0.2412, 0.1293], ["B", "4a", 0.0288, 0.9247, 0.8051], ["B", "4a", 0.0755, 0.149, 0.6477], ["B", "4a", 0.2342, 0.629, 0.0306], ["O", "4a", 0.0376, 0.772, 0.7672], ["O", "4a", 0.0857, 0.5656, 0.9435], ["O", "4a", 0.127, 0.4786, 0.5974], ["O", "4a", 0.1679, 0.0306, 0.7449], ["O", "4a", 0.248, 0.2147, 0.5589]]}}, "measured": ["Measured at an unlisted temperature: a = 6.213 Å, b = 8.521 Å and c = 9.170 Å (Krogh-Moe, Acta Crystallographica B, 1974; COD 2105428). The relaxed volume is 1.0% larger. In the measured cell, the relaxed fractional coordinates put every atom within 0.19 Å of its measured place."], "notes_on_the_results": {"notes": ["Relaxed CsB₃O₅: space group P2_12_12_1, 36 atoms in the primitive cell, 13.62 Å³ per atom, 3.32 g/cm³", "Neighbours: Cs has 10 O at 2.98 to 3.84 Å [1 more O at 4.08 Å]. B1 and B3 have 3 O at 1.36 to 1.41 Å. B2 has 4 O (2 at 1.47 and 2 at 1.48 Å). O1 has 2 B at 1.36 and 1.48 Å (124° apart) and 1 Cs at 2.98 Å. O2 has 2 B at 1.36 and 1.48 Å (125° apart) and 2 Cs at 3.39 and 3.49 Å. O3 has 2 B at 1.40 and 1.41 Å (119° apart) and 3 Cs (2 at 3.24 and 1 at 3.84 Å). O4 has 2 B at 1.37 and 1.47 Å (120° apart) and 2 Cs at 3.05 and 3.09 Å. O5 has 2 B at 1.36 and 1.47 Å (122° apart) and 1 Cs at 3.35 Å. The shortest Cs–B distance is 3.47 Å and Cs–Cs 3.99 Å.", "Formation energy: −2.479 eV per atom, from bcc Cs (space group Im-3m), α-rhombohedral B (space group R-3m) and O₂ molecules.", "Magnetism: no moments survive from a start with parallel spins.", "Band gap (PBEsol): 5.49 eV, indirect, from a point near k = (0, 0.4, 0) to Γ. The least direct gap is 5.55 eV, at Γ. Here k is in the reciprocal axes of the conventional cell."]}, "run_times": {"this_calculation": ["The learned potential PET-MAD, first guess at the structure, which DFT may not use (36 atoms): 16 s on 4 vCPUs (Intel Xeon).", "PBEsol single point (36 atoms, 24 k-points, spin-polarised): 35 s on 4 vCPUs (AMD EPYC).", "PBEsol single point (36 atoms, 90 k-points): 28 s on 16 vCPUs (Intel Xeon).", "PBEsol relaxation, 2 runs (36 atoms, 24 k-points): 6 s (2 steps) and 15 s (9 steps) on 16 vCPUs (AMD EPYC).", "PBEsol single point with band energies (36 atoms, 24 k-points, bands at 58 k-points): 15 s on 16 vCPUs (AMD EPYC).", "PBEsol single point with band energies, 2 runs (36 atoms, 24 k-points): 13 s (bands at 9 k-points) and 13 s (bands at 7 k-points) on 4 vCPUs (AMD EPYC).", "Together these used 22 vCPU-minutes."]}}